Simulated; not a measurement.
{"formula": "Gd6RuCl10", "space_group": "P-1", "property": "refractive index and optical absorption", "method": {"name": "r²SCAN+rVV10 by independent particles, moved to HSE06's gap, without excitons, local fields, phonons or spin–orbit coupling", "program": "dft", "known_error": "We have no test on magnets, and in our tests on 54 other crystals with direct gaps over 1.2 eV, it missed the refractive index measured below the gap by 3% on average."}, "notes": ["The onsets share the error of HSE06's gap. In our one test on a magnet of a 4d or 5d metal HSE06's gap was about 2 eV wider than the measured one, and in 44 magnetic insulators of 3d metals it missed by 0.7 eV on average.", "The remaining notes are on the crystal's structure and ground state.", "Without a U, the gap in r²SCAN+rVV10 of a compound with moments on an open d shell can be several times too narrow.", "r²SCAN+rVV10 can choose the wrong magnetic order, or give one to a crystal that really has none."], "caution": "Some of these results are doubtful; see the notes after them.", "values": {"refractive_index_at_long_wavelengths": 2.55, "electronic_permittivity": 6.52, "refractive_index_at_589_nm": 2.14, "refractive_index_at_589_nm_by_polarisation": {"at 9° from a": 1.48, "at 23° from b": 2.32, "nearly perpendicular to the ab plane": 2.52}, "birefringence_at_long_wavelengths": 0.353, "birefringence_at_589_nm": 1.042, "abbe_number": null, "onset_of_direct_absorption_at_1_per_μm_eV": 0.75, "onset_above_band_gap_eV": 0.05, "onset_of_direct_absorption_at_10_per_μm_eV": 1.57, "direct_absorption_at_589_nm_per_μm": 8.6, "efficiency_of_an_ideal_solar_cell_0.5_μm_thick_by_direct_absorption_percent": 21.9}, "structure": {"cell": {"a": 7.119, "b": 8.821, "c": 8.771, "alpha": 110.85, "beta": 97.15, "gamma": 107.79}, "sites": [["Gd", "2i", 0.0168, 0.6829, 0.889], ["Gd", "2i", 0.1357, 0.0492, 0.7503], ["Gd", "2i", 0.3899, 0.1577, 0.2052], ["Ru", "1a", 0, 0, 0], ["Cl", "2i", 0.0993, 0.3727, 0.8362], ["Cl", "2i", 0.1852, 0.7276, 0.6297], ["Cl", "2i", 0.2585, 0.0763, 0.4587], ["Cl", "2i", 0.3819, 0.4794, 0.2892], ["Cl", "2i", 0.4447, 0.8238, 0.0756]], "relaxed_in": "r²SCAN+rVV10", "starting_structure": "a guess, made by putting other elements into another crystal's structure, and relaxing or resizing it with learned potentials"}, "ground_state": {"method": "r²SCAN+rVV10", "program": "dft", "energy_above_hull_meV_per_atom": 0, "magnetic_order": "antiferromagnetic"}, "notes_on_the_results": {"notes": ["Every transition is moved up by 0.43 eV, which makes the least direct gap 0.73 eV, as in HSE06. The band gap in HSE06 is 0.70 eV, and without phonons nothing is absorbed between the two.", "The transition across r²SCAN+rVV10's least direct gap is forbidden or nearly so: its Kane energy 2|p|²/m is under 0.01 eV. The first transition at that point whose mean Kane energy is 1 eV or more lies 2.83 eV higher.", "Some polarisation reaches 1 per μm at 0.74 eV, and at 1.15 eV all of them do, a spread of 0.41 eV. The first polarisation lies at 10° from a and the last at 53° from b, 65° apart. In between, the strongest absorption falls back to 0.39 per μm, at 0.87 eV.", "Up to 8 eV, the mean ε₂, smoothed by 0.1 eV, has 5 peaks, of which the lowest in energy and the most prominent are 2.7 at 1.0 eV, 3.0 at 1.8 eV, 2.6 at 2.6 eV and 4.7 at 3.7 eV.", "Light of 589 nm lies above the direct gap, so the index there is the real part of a complex one, which we haven't tested and which can change fast with the wavelength. The mean index rises by 0.2500 from 656 to 486 nm, for an Abbe number of 4.6, which doesn't count, since the crystal absorbs at or near those wavelengths.", "Sunlight (AM1.5G) offers 60.6 mA/cm² above the band gap of 0.70 eV, of which a film 500 nm thick on a mirror, with no reflection at its front, absorbs 56.1. With only the radiative loss of a perfect absorber with that gap, a film's efficiency would be 21.9%. That is as uncertain as the absorption near the edge.", "The shift exceeds the gap that it corrects, so the strength of the absorption near the edge is uncertain. Where that absorption is strong, the index is uncertain too, even at long wavelengths. In a magnet one shift for all transitions is crude, and those within an ion's own shell, which colour many such crystals, are missing. r²SCAN+rVV10 misplaces the f levels of Gd, so the transitions from or to them are unreliable.", "The remaining notes are on the crystal's structure and ground state.", "The ground state leaves out spin–orbit coupling, which is strong on Ru, and can change or remove the moments, and with them the order and any gap."]}, "run_times": {"this_property": ["HSE06 single point with band energies, 3 runs (34 atoms, 6 k-points, bands at 7 k-points, spin-polarised): 2.5 to 3.4 min each on 32 vCPUs (Intel Xeon), summing to 9.1 min.", "PBEsol+U single point, 4 runs (34 atoms, 4 k-points, spin-polarised): 24 to 33 s each on 4 vCPUs (Intel Xeon), summing to 1.9 min.", "PBEsol+U search for the lowest filling of the orbitals (34 atoms, 4 k-points, spin-polarised, light settings): 75 s on 4 vCPUs (Intel Xeon).", "r²SCAN+rVV10 single point with independent-particle optics (34 atoms, 60 k-points, 516 bands, k·p interpolation between the k-points, spin-polarised): 11 min on 16 vCPUs (Intel Xeon).", "r²SCAN+rVV10 single point with independent-particle optics (34 atoms, 60 k-points, 1 k-point for the optics, 197 empty bands, spin-polarised): 8.5 min on 16 vCPUs (Intel Xeon).", "Together these used 10 vCPU-hours."]}}